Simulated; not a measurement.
{"formula": "SrSn3Se4", "space_group": "Pm", "property": "Seebeck coefficient against doping and temperature", "of": {"carriers": "electrons"}, "method": {"name": "Boltzmann equation at a constant relaxation time, on r²SCAN's bands with spin–orbit coupling and without rVV10", "program": "The DFT code and BoltzTraP2 26.3.1", "known_error": "In our tests on 18 doped crystals with gaps under 1 eV in r²SCAN, it missed 76 measured coefficients by 24 μV/K in the median, and nine in ten by under 100. Our checks add no k-points between the lines that a note describes, so a value can occasionally be off by several times what they show, above all where many bands cross near an edge, as in a supercell."}, "notes": ["Each mass is that of one parabolic band with as many electrons and the same conductivity or Seebeck coefficient. Those are of the electrons alone, and count the undoped crystal's own among them.", "The values without an axis are for grains of all orientations side by side. In so low a symmetry the axes are the conductivity's principal ones, which are found anew at each doping and temperature.", "While one sign of carrier conducts, the coefficient depends on how the relaxation time changes with energy, and not on its length. The second set of values has scattering in proportion to the density of states, which in doped crystals missed measurements by more, nearly always falling short, and sometimes had the wrong sign.", "Doping only moves the Fermi level in the static crystal's bands, which is crude at 10²¹ per cm³. Phonon drag and polarons are left out, and whether the crystal can be so doped or so heated isn't calculated."], "caution": "Some of these results are doubtful; see the notes after them.", "values": {"net_doping_per_cm3": [1e+18, 1e+19, 1e+20, 1e+21], "seebeck_coefficient_microvolt_per_K": {"300 K": [-423, -250, -112, -31], "600 K": [-554, -361, -182, -65], "900 K": [-335, -418, -235, -100]}, "seebeck_coefficient_with_scattering_by_density_of_states_microvolt_per_K": {"300 K": [-271, -104, -54, 5], "600 K": [-423, -237, -102, -8], "900 K": [-122, -306, -148, -27]}, "seebeck_coefficient_by_axis_microvolt_per_K": {"best conducting": {"300 K": [-449, -271, -116, -27], "600 K": [-562, -368, -182, -60], "900 K": [-288, -415, -231, -94]}, "second": {"300 K": [-416, -244, -114, -32], "600 K": [-557, -365, -189, -66], "900 K": [-322, -425, -244, -102]}, "third": {"300 K": [-391, -221, -98, -39], "600 K": [-533, -340, -168, -78], "900 K": [-516, -411, -229, -114]}}, "conductivity_over_relaxation_time_1e18_per_ohm_m_s": {"300 K": [0.094, 0.88, 7.6, 46], "600 K": [0.075, 0.74, 6.8, 46], "900 K": [0.11, 0.64, 6.0, 45]}, "conductivity_over_relaxation_time_by_axis_1e18_per_ohm_m_s": {"best conducting": {"300 K": [0.12, 1.1, 11, 62], "600 K": [0.11, 1.0, 9.9, 62], "900 K": [0.17, 0.92, 8.7, 61]}, "second": {"300 K": [0.095, 0.88, 7.2, 54], "600 K": [0.074, 0.73, 6.7, 52], "900 K": [0.12, 0.65, 6.2, 50]}, "third": {"300 K": [0.072, 0.62, 4.3, 23], "600 K": [0.045, 0.44, 3.7, 24], "900 K": [0.051, 0.35, 3.2, 24]}}, "undoped_seebeck_coefficient_microvolt_per_K": {"300 K": -15, "600 K": -21, "900 K": -41}, "undoped_seebeck_coefficient_with_scattering_by_density_of_states_microvolt_per_K": {"300 K": -160, "600 K": 160, "900 K": 149}, "undoped_seebeck_coefficient_by_axis_microvolt_per_K": {"best conducting": {"300 K": 137, "600 K": 55, "900 K": 26}, "second": {"300 K": 203, "600 K": 60, "900 K": -18}, "third": {"300 K": -1082, "600 K": -622, "900 K": -435}}, "undoped_conductivity_over_relaxation_time_1e18_per_ohm_m_s": {"300 K": 1.9e-06, "600 K": 0.0051, "900 K": 0.091}, "undoped_conductivity_over_relaxation_time_by_axis_1e18_per_ohm_m_s": {"best conducting": {"300 K": 2.6e-06, "600 K": 0.0079, "900 K": 0.15}, "second": {"300 K": 2.2e-06, "600 K": 0.0057, "900 K": 0.098}, "third": {"300 K": 8.3e-07, "600 K": 0.0017, "900 K": 0.03}}, "undoped_carriers_of_each_sign_per_cm3": {"300 K": 9900000000000.0, "600 K": 3.3e+16, "900 K": 7.1e+17}, "fermi_level_above_the_conduction_band_bottom_eV": {"300 K": [-0.04, 0.02, 0.12, 0.37], "600 K": [-0.18, -0.05, 0.09, 0.36], "900 K": [-0.31, -0.16, 0.04, 0.34]}, "conductivity_mass_in_electron_masses": {"300 K": [0.3, 0.32, 0.37, 0.61], "600 K": [0.38, 0.38, 0.42, 0.61], "900 K": [0.44, 0.44, 0.47, 0.63]}, "seebeck_mass_in_electron_masses": {"300 K": [0.58, 0.68, 0.89, 1.0], "600 K": [0.81, 0.83, 0.88, 1.1], "900 K": [0.9, 0.9, 0.93, 1.2]}, "highest_power_factor_over_relaxation_time_1e10_W_per_m_K2_s": {"300 K": 9.5, "600 K": 23, "900 K": 45}, "doping_at_that_power_factor_per_cm3": {"300 K": 8e+19, "600 K": 2e+20, "900 K": 1e+21}, "seebeck_coefficient_at_that_power_factor_microvolt_per_K": {"300 K": -123, "600 K": -150, "900 K": -100}, "gap_of_these_bands_eV": 0.69}, "structure": {"cell": {"a": 4.446, "b": 4.222, "c": 11.818, "beta": 91.96}, "sites": [["Sr", "1a", 0, 0, 0], ["Sn", "1a", 0.2247, 0, 0.5064], ["Sn", "1b", 0.5238, 0.5, 0.7308], ["Sn", "1b", 0.7349, 0.5, 0.2398], ["Se", "1a", 0.3324, 0, 0.2499], ["Se", "1a", 0.9318, 0, 0.7358], ["Se", "1b", 0.4928, 0.5, 0.9598], ["Se", "1b", 0.8277, 0.5, 0.4642]], "relaxed_in": "r²SCAN+rVV10", "starting_structure": "a calculated one from the Open Quantum Materials Database"}, "ground_state": {"method": "r²SCAN+rVV10", "program": "dft", "energy_above_hull_meV_per_atom": 31, "magnetic_order": "none"}, "notes_on_the_results": {"notes": ["The undoped crystal's own electrons and holes change the coefficient by 10 μV/K or more up to 10¹⁸ per cm³ at 900 K, and the second set's often at heavier doping and lower temperature too. Those values hang on the gap, and on giving electrons and holes the same relaxation time. r²SCAN usually makes a gap too narrow. HSE06 gives these bands a gap of 0.83 eV.", "The bands have a gap of 0.69 eV, against a gap of 0.74 eV without spin–orbit coupling.", "Within 0.3 eV of their bottom, the conduction bands have minima at a point near k = (0, 0.38, 0) (2 valleys, in one spin–orbit branch), at a point near k = (0.48, 0, −0.19) (2 valleys, in one spin–orbit branch, 0.04 eV higher), at a point near k = (0, 0.38, 0) (2 valleys, in one spin–orbit branch, 0.07 eV higher), at a point near k = (0.39, 0, −0.06) (2 valleys, in one spin–orbit branch, 0.08 eV higher) and further off at other points. Here k is in the reciprocal axes of the conventional cell. Valleys with a barrier of under 15 meV between them count as one. Where the coupling parts the spins, a valley that is named for a point may lie beside it. Where two bands cross, the interpolation can make the crossing look like a valley.", "The sums count the calculated bands' states within 1.2 eV of the band edges, with BoltzTraP2's limit on the Fermi function's argument (fd._FD_XMAX) set to 60. For the second set, our script finds the mean squared velocity at each energy in bins of 0.005 meV, on up to eight randomly shifted k-meshes.", "BoltzTraP2 interpolated the bands from 2,024 k-points that symmetry leaves distinct, and misses further points near the edges by about 1 meV. The crystal's lattice planes lie up to 11.8 Å apart, so each k-point near a band edge was put on a line of 16 across the zone, at right angles to those planes. As a check, the sums were repeated with lines of half as many, and with a Fourier series that is smoother from one line to the next, each time with other random shifts. That changes the given tables of Seebeck coefficients and conductivities by 2% or less, with a coefficient's size taken as at least 86 μV/K and at most 500.", "The undoped values hang on the gap, and the coefficient above all on the assumption that electrons and holes have the same relaxation time. At 600 and 900 K the two sets disagree even in its sign, so the bands alone don't settle it. At 300 and 600 K they hold only for a perfect crystal, since a real one's defects can outnumber so few carriers.", "The highest power factor is sought among the dopings of 10¹⁷ to 10²¹ per cm³ that give the coefficient the carriers' own sign, and leave the Fermi level within 0.5 eV of the gap. At 900 K it is still rising at one of those limits.", "The remaining notes are on the crystal's structure and ground state.", "At its size, the gap in r²SCAN+rVV10 is typically 20 to 40% too narrow, by our tests, and can be under half the real one."]}, "run_times": {"this_property": ["r²SCAN single point, 2 runs (8 atoms): 11 s (50 k-points) and 24 s (196 k-points) on 4 vCPUs (Intel Xeon 6975P-C).", "r²SCAN single point with band energies, 3 runs (8 atoms, 100 k-points): from 18 s (bands at 8 k-points) to 64 s (bands at 178 k-points) on 4 vCPUs (Intel Xeon), summing to 1.9 min.", "r²SCAN+SOC single point with band energies, 4 runs (8 atoms, 100 k-points): from 30 s (bands at 60 k-points) to 89 s (bands at 165 k-points) on 16 vCPUs (AMD EPYC), summing to 3.9 min.", "r²SCAN+SOC single point with band energies, 7 runs (8 atoms, 100 k-points, bands at 218 k-points): 2.0 to 3.4 min each on 16 vCPUs (Intel Xeon), summing to 18 min.", "BoltzTraP2, band interpolation and Boltzmann transport (8 atoms, 14 bands, 2,024 irreducible k-points): 2.1 min on 16 vCPUs (AMD EPYC).", "BoltzTraP2, band interpolation and Boltzmann transport, 2 runs (8 atoms, 14 bands): 86 s (1,132 irreducible k-points) and 93 s (2,024 irreducible k-points) on 4 vCPUs (AMD EPYC).", "BoltzTraP2, band interpolation and search for valleys (8 atoms, 14 bands, 504 irreducible k-points): 17 s on 4 vCPUs (Intel Xeon).", "Together these used 6.9 vCPU-hours."]}}